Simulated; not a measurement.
{"material": "amorphous Ge₄₁As₂₀Te₃₁Se₈", "nominal_atomic_percent": {"As": 20.0, "Ge": 41.0, "Se": 8.0, "Te": 31.0}, "how_its_cells_were_made": "A learned potential (a NEP) cooled 6 melts of about 100 atoms (starting temperature 1200 K) at 0.7 K/ps, under 0.3 GPa, and another, PET-MAD, annealed them. VASP, in r²SCAN+rVV10 without spin, then relaxed each glass's atoms and volume at 0 K. The melts were cooled under a load, which was chosen to bring six trial glasses near their measured densities. So fast a quench leaves more disorder than a real glass has, and the composition may really crystallise or unmix.", "cell": "Number 4 of 6. One cell's values scatter about the glass's.", "atoms_in_the_cell": {"As": 20, "Ge": 41, "Se": 8, "Te": 31}, "structure": {"method": "A learned potential's quench, last relaxed in r²SCAN+rVV10 by our DFT code.", "cubic_cell_side_angstrom": 14.24, "positions_angstrom": {"As": [[6.26, 9.29, 3.79], [9.0, 4.09, 5.46], [4.16, 13.75, 13.08], [8.52, 2.62, 3.5], [12.64, 7.48, 1.09], [5.57, 10.05, 0.44], [6.36, 11.03, 5.5], [9.52, 7.14, 13.67], [8.8, 6.31, 3.18], [11.14, 10.03, 9.26], [9.71, 0.57, 13.61], [10.81, 13.96, 2.81], [0.29, 3.95, 9.99], [4.02, 10.94, 6.09], [0.11, 13.43, 4.85], [1.23, 11.38, 4.19], [6.19, 3.15, 2.98], [7.59, 10.24, 1.95], [0.75, 9.53, 5.74], [11.95, 13.86, 8.0]], "Ge": [[5.59, 13.72, 11.08], [3.59, 12.18, 3.98], [5.93, 12.36, 14.08], [9.92, 12.65, 0.82], [3.68, 7.83, 11.56], [11.3, 0.75, 5.83], [7.64, 0.93, 5.09], [13.41, 9.06, 8.93], [9.38, 14.08, 11.18], [12.26, 4.56, 10.71], [12.88, 6.89, 7.74], [12.06, 10.5, 12.76], [13.58, 1.67, 9.4], [3.24, 3.5, 8.76], [14.19, 13.1, 7.29], [3.58, 10.57, 1.97], [7.17, 6.21, 13.05], [4.53, 4.35, 0.11], [13.96, 11.31, 2.03], [0.69, 10.75, 7.88], [0.03, 4.81, 7.76], [5.23, 1.3, 0.4], [0.66, 4.5, 1.07], [0.2, 9.13, 0.93], [4.57, 3.49, 5.03], [11.0, 11.66, 7.38], [12.41, 12.34, 3.77], [9.01, 8.15, 1.56], [5.36, 0.27, 6.25], [11.41, 4.47, 4.94], [5.92, 8.76, 9.31], [7.75, 7.69, 4.86], [13.69, 5.97, 2.88], [1.85, 1.9, 13.21], [2.67, 10.78, 9.43], [6.46, 5.57, 2.91], [0.16, 9.62, 12.71], [3.07, 1.58, 2.19], [7.46, 1.79, 13.37], [7.25, 10.06, 7.58], [11.6, 2.0, 12.76]], "Se": [[11.47, 10.61, 5.25], [2.33, 8.43, 1.66], [3.46, 8.45, 9.08], [11.82, 4.34, 2.62], [12.31, 12.31, 0.1], [5.57, 6.62, 0.87], [11.18, 8.99, 2.31], [5.84, 9.17, 11.62]], "Te": [[1.87, 12.52, 0.93], [13.2, 2.94, 6.1], [2.38, 5.1, 6.77], [3.14, 8.53, 5.54], [7.58, 12.14, 11.92], [9.15, 13.08, 4.62], [0.4, 1.82, 1.33], [10.56, 2.57, 10.43], [9.64, 9.44, 12.49], [0.09, 7.65, 11.01], [4.68, 5.27, 10.54], [9.09, 8.28, 7.02], [2.03, 4.74, 12.99], [5.76, 6.15, 5.52], [2.1, 11.26, 11.94], [12.24, 4.51, 13.35], [3.08, 4.33, 2.47], [13.9, 0.78, 11.99], [10.84, 6.16, 9.22], [6.84, 6.32, 9.03], [6.96, 1.72, 10.7], [4.68, 12.49, 8.85], [3.09, 1.2, 4.93], [11.97, 7.03, 5.3], [8.47, 4.08, 14.07], [11.87, 12.12, 10.74], [1.6, 0.61, 8.4], [9.19, 1.98, 7.08], [5.6, 2.68, 7.51], [8.5, 12.25, 8.24], [6.61, 13.75, 1.92]]}}, "density": {"method": "The volume that VASP's r²SCAN+rVV10 gave after the learned potential's quench.", "known_error": "It was about 4% under the measured density in 32 chalcogenide glasses and films.", "g_per_cm3": 5.21}, "thermal_conductivity": {"method": "Calculated by the harmonic theory of Allen and Feldman, in r²SCAN+rVV10 without spin, by our plane-wave PAW DFT code. That relaxed the cell's atoms again at its volume, to 0.003 eV/Å, and found its force constants by perturbation theory, at 300 eV and Γ. They were interpolated to 4×4×4 wavevectors. The long-ranged forces of the Born charges are left out in this cell, where the filled and empty levels at that k-point, which may be a defect's, lie within 0.5 eV, and the levels there are smeared by 0.05 eV. A mode's diffusivity sums its couplings to the others by the heat flux, and we gave that sum's delta function a Gaussian's standard deviation of 0.38 meV, which is four spacings of the lower half of the modes. The modes have Bose–Einstein statistics, and the structure is frozen at every temperature. Anharmonicity, the long free paths of sound waves, any electrons' heat and a film's interfaces are left out.", "known_error": "It usually reads low, and it failed its check on changes. For about 35 chalcogenide glasses and films at room temperature, it gave a median of about 0.75 of the measured value, and 0.6 to 1.15 for eight in ten. Most bulk selenides read about 0.7, as did Ge₂Sb₂Te₅, the best-measured film, while one laboratory's films and two Te-rich glasses mostly read high. It followed the changes among bulk Ge–Ga–Se glasses, but among like tellurides it did worse than assuming none. Other temperatures are unchecked, and many such glasses soften or crystallise below 600 K.", "at_300_k_w_per_m_k": 0.162, "along_x_y_and_z_at_300_k_w_per_m_k": [0.165, 0.147, 0.172], "by_temperature_w_per_m_k": {"100 K": 0.148, "150 K": 0.156, "200 K": 0.159, "250 K": 0.161, "300 K": 0.162, "400 K": 0.163, "500 K": 0.163, "600 K": 0.163}}, "run_times": ["r²SCAN+rVV10 relaxation, perturbation theory and Allen–Feldman sums in our DFT code (100 atoms): 899 s on 16 vCPUs (AMD EPYC)."]}